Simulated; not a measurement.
{"formula": "Y4MgAu5", "space_group": "P4/mmm", "property": "Mössbauer parameters", "of": {"nucleus": "197Au"}, "method": {"name": "r²SCAN", "program": "dft", "known_error": "Those of linear gold(I) were 11 to 38% too small, and those of square-planar gold(III) up to 1.9 mm/s off, most of all where the measured one is near zero."}, "notes": ["Spin–orbit coupling is left out, which can move the gradients at and beside Au. In our tests it moved some heavy elements' by next to nothing, and Bi's in Bi₂Se₃ by over half.", "The line was fitted to shifts from −1.47 to +2.45 mm/s, so one outside that range may be further off."], "caution": "Some of these results are doubtful; see the notes after them.", "values": {"sites": {"Au1": {"isomer_shift_mm_per_s": null, "quadrupole_splitting_mm_per_s": -0.2, "Vzz_1e21_V_per_m2": -1.85, "asymmetry": 0, "Vzz_axis": "along c"}, "Au2": {"isomer_shift_mm_per_s": null, "quadrupole_splitting_mm_per_s": -0.78, "Vzz_1e21_V_per_m2": -7.34, "asymmetry": 0, "Vzz_axis": "along c (towards a neighbouring Au)"}, "Au3": {"isomer_shift_mm_per_s": null, "quadrupole_splitting_mm_per_s": 0.25, "Vzz_1e21_V_per_m2": 2.36, "asymmetry": 0, "Vzz_axis": "along c"}}}, "structure": {"cell": {"a": 3.537, "c": 17.61}, "sites": [["Y", "2g", 0, 0, 0.1885], ["Y", "2g", 0, 0, 0.3966], ["Mg", "1a", 0, 0, 0], ["Au", "1d", 0.5, 0.5, 0.5], ["Au", "2h", 0.5, 0.5, 0.0883], ["Au", "2h", 0.5, 0.5, 0.2941]], "relaxed_in": "r²SCAN", "starting_structure": "a calculated one from the Alexandria database"}, "ground_state": {"method": "r²SCAN", "program": "dft", "energy_above_hull_meV_per_atom": 54, "magnetic_order": "none"}, "notes_on_the_results": {"notes": ["The parameters are for atoms at rest. Velocities are for the γ ray of 77.3 keV. The splitting has the sign of eQVzz, for the ground level's tabulated quadrupole moment Q of +547 mb (Stone, IAEA, INDC(NDS)-0833, 2021). A site's number counts its element's sites in the structure's order.", "At Au1 the isomer shift comes out as +6.01 mm/s.", "At Au1, a coarser mesh of k-points changes the quadrupole splitting by 0.02 mm/s.", "At Au2 the isomer shift comes out as +5.50 mm/s.", "At Au3 the isomer shift comes out as +6.04 mm/s.", "By Löwdin's projections in the DFT code, Au1's d orbitals hold 9.59 electrons, and dxy + dx²−y² − (dxz + dyz)/2 − dz² is +0.01, with z along the axis of Vzz; Au2's d orbitals hold 9.69 electrons, and dxy + dx²−y² − (dxz + dyz)/2 − dz² is 0.00, with z along the axis of Vzz; Au3's d orbitals hold 9.60 electrons, and dxy + dx²−y² − (dxz + dyz)/2 − dz² is 0.00, with z along the axis of Vzz. These counts move charge from anions to cations, so they compare only between sites with like neighbours, and to about 0.03 electron. A positive imbalance makes Vzz more positive, but uneven p orbitals, which aren't counted, often outweigh it.", "The isomer shift is against a source in Pt, from the density at the nucleus by a straight line that is fitted to the measured shifts of 12 sites. It misses those by nearly a fifth of their range, so the shift isn't given as a value."]}, "run_times": {"this_property": ["r²SCAN single point with electric field gradients (10 atoms, 1,734 k-points): 53 s on 4 vCPUs (Intel Xeon).", "r²SCAN single point with electric field gradients on a coarser k-mesh as a check (10 atoms, 900 k-points): 48 s on 4 vCPUs (Intel Xeon).", "r²SCAN single point (10 atoms, 392 k-points): 42 s on 4 vCPUs (Intel Xeon).", "Together these used 9.5 vCPU-minutes."]}}